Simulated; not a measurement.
{"formula": "KZn2AcF8", "space_group": "I-4", "property": "spin–orbit splittings at the band edges", "method": {"name": "r²SCAN with spin–orbit coupling", "program": "dft", "known_error": "In our tests on 11 semiconductors with no atom heavier than tellurium, r²SCAN's split-off energies were typically 5% under the measured ones (in Carrier and Wei, arXiv:cond-mat/0403409), while its gaps are usually too narrow, and its spin splittings have had only one test against measurement (Sakano et al., arXiv:1205.3005)."}, "notes": ["The bands, and so the gap, were made self-consistent with spin–orbit coupling, with no atom moved.", "The remaining notes are on the crystal's structure and ground state.", "The gap of a halide in r²SCAN is typically 25 to 35% too narrow, by our tests."], "structure": {"cell": {"a": 5.568, "c": 12.045}, "sites": [["K", "2a", 0, 0, 0], ["Zn", "2b", 0, 0, 0.5], ["Zn", "2c", 0, 0.5, 0.25], ["Ac", "2d", 0, 0.5, 0.75], ["F", "8g", 0.1444, 0.2447, 0.5901], ["F", "8g", 0.1634, 0.7528, 0.1735]], "relaxed_in": "r²SCAN", "starting_structure": "a calculated one from the Alexandria database"}, "values": {"r²SCAN_gap_without_the_coupling_eV": 5.87, "r²SCAN_gap_with_the_coupling_eV": 5.87, "valence_top_at": "Γ", "conduction_bottom_at": "Γ", "valence_spin_splitting_meV": 1, "valence_spin_splitting_coefficient_α_eV_Å": "under 0.05", "conduction_spin_splitting_meV": 0, "conduction_spin_splitting_coefficient_α_eV_Å": "under 0.05"}, "ground_state": {"method": "r²SCAN", "program": "dft", "energy_above_hull_meV_per_atom": 74, "magnetic_order": "none"}, "notes_on_the_results": {"notes": ["Without the coupling, neither edge is a threefold level that lies clear of the other bands, so no split-off energy is given.", "Spins at the valence edge: the band's two branches lie 1.4 meV apart. The edge lies 0.033 Å⁻¹ from Γ, where time reversal makes them meet, and under 1 meV higher than the band there. Near Γ they have no splitting that is linear in k, or one with a coefficient under 0.05 eV Å. The fit gives about 0.022, which is too small to be resolved here.", "Spins at the conduction edge: the band's two branches lie within 1 meV of each other. Near Γ they have no splitting that is linear in k, or one with a coefficient under 0.05 eV Å."]}, "run_times": {"this_property": ["r²SCAN+SOC single point with band energies (12 atoms, 4×4×4 k-mesh, with a search for the band edges over many further k-points): 1.8 min on 16 vCPUs (Intel Xeon)."]}}